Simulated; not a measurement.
{"formula": "Cs3FeF6", "space_group": "Fm-3m", "property": "effective masses", "method": {"name": "r²SCAN+U without spin–orbit coupling or phonons, as the bare bands' conductivity masses, averaged over each edge's carriers at 300 K", "program": "The DFT code and BoltzTraP2 26.3.1"}, "notes": ["The distance to the next band is the least at one k-point, among the states within 0.1 eV of the edge.", "The masses are averaged over magnetic domains.", "The moments are held in their order, which a real crystal may have lost at 300 K. Another order, even of nearly the same energy, can halve or double a heavy mass.", "Values are capped at 50 mₑ. A heavier mass is only rough, and the interpolation's noise can make it far too light.", "These masses can depend strongly on the U, and with the same U two codes differed by a quarter in one of our tests. Real carriers in such a crystal may hop as small polarons, which are left out.", "The remaining notes are on the crystal's structure and ground state.", "In our tests on five chlorides and bromides, the gap in r²SCAN with a U was up to 1.5 eV too narrow. We have tested no fluoride, whose gap may be several eV too narrow.", "r²SCAN+U can choose the wrong magnetic order, or give one to a crystal that really has none."], "caution": "Some of these results are doubtful; see the notes after them.", "values": {"electron_mass_mₑ": "over 50", "electron_density_of_states_mass_mₑ": 40, "effective_density_of_conduction_states_at_300_K_per_cm3": 6.3e+21, "distance_to_the_next_conduction_band_of_its_spin_eV": 0.0, "hole_mass_mₑ": "over 50", "hole_density_of_states_mass_mₑ": 30, "effective_density_of_valence_states_at_300_K_per_cm3": 4.1e+21, "distance_to_the_next_valence_band_of_its_spin_eV": 0.0}, "structure": {"cell": {"a": 9.478}, "sites": [["Cs", "4a", 0, 0, 0], ["Cs", "8c", 0.25, 0.25, 0.25], ["Fe", "4b", 0.5, 0.5, 0.5], ["F", "24e", 0.2948, 0, 0]], "relaxed_in": "r²SCAN+U (U = 2.5 eV on Fe)", "starting_structure": "a calculated one from the Open Quantum Materials Database"}, "ground_state": {"method": "r²SCAN+U", "program": "dft", "energy_above_hull_meV_per_atom": 6, "magnetic_order": "antiferromagnetic"}, "notes_on_the_results": {"notes": ["Electrons: 110 mₑ in all directions. Their density-of-states mass, with all bands and valleys, is 39.9 mₑ. At the edge's own wavevector, the next band of its spin lies 0.04 eV higher. Among the states within 0.1 eV of the edge, that vertical distance falls to zero.", "Holes: 90 mₑ in all directions. Their density-of-states mass, with all bands and valleys, is 29.9 mₑ. At the edge's own wavevector, the next band of its spin lies 0.02 eV lower. Among the states within 0.1 eV of the edge, that vertical distance falls to zero.", "The magnetic cell is twice as large as the crystal's primitive cell. That folds the bands, so the next band can be the same one, brought from another wavevector.", "The interpolation failed our checks on a uniform k-mesh of 108 points, so these masses are from one of 864, with any finer points near the band edges.", "The remaining notes are on the crystal's structure and ground state.", "The crystal lies 6 meV per atom above another structure of this formula, one built by analogy with a form of Na₃FeF₆, in space group P2_1/c."], "on_the_method": {"known_error": "We have no test on magnets or on bands as narrow as its electrons' and holes', whose masses depend strongly on the functional and the U, and whose real carriers often hop as small polarons."}}, "run_times": {"this_property": ["r²SCAN+U single point with band energies, 15 runs (20 atoms, 108 k-points, spin-polarised): from 7 s (bands at 1 k-point) to 3.0 min (bands at 320 k-points) on 16 vCPUs, summing to 13 min.", "BoltzTraP2, band interpolation and Boltzmann transport, 3 runs (20 atoms, 10 bands): from 8 s (16 irreducible k-points) to 11 s (490 irreducible k-points) on 4 vCPUs (Intel Xeon), summing to 27 s.", "Together these used 3.4 vCPU-hours."]}}